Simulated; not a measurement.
{"formula": "NbNi2Te2Se", "space_group": "P2_1/m", "property": "band gap", "method": {"name": "HSE06, without phonons or spin–orbit coupling, but for the values that name the coupling", "program": "dft", "known_error": "In our tests HSE06 closed several narrow gaps, of up to 0.3 eV, and an optical one of 0.75 eV. A zero can also be false where the real crystal has a lower symmetry."}, "notes": ["The calculation keeps the crystal's symmetry, so it could miss a gap that needs orbitals or charges to order, or atoms to pair."], "values": {"band_gap_eV": 0.0, "band_gap_with_spin_orbit_eV": 0.0}, "structure": {"cell": {"a": 7.516, "b": 3.559, "c": 10.044, "beta": 106.19}, "sites": [["Ni", "2e", 0.047, 0.25, 0.4302], ["Ni", "2e", 0.5961, 0.25, 0.0908], ["Nb", "2e", 0.2204, 0.25, 0.6932], ["Te", "2e", 0.5867, 0.25, 0.8319], ["Te", "2e", 0.9483, 0.25, 0.1661], ["Se", "2e", 0.7383, 0.25, 0.4959]], "relaxed_in": "r²SCAN+rVV10", "starting_structure": "a calculated one from the Open Quantum Materials Database"}, "ground_state": {"method": "r²SCAN+rVV10", "program": "dft", "energy_above_hull_meV_per_atom": 38, "band_gap_eV": 0.0, "band_gap_with_spin_orbit_eV": 0.0, "magnetic_order": "none"}, "notes_on_the_results": {"notes": ["When HSE06 is made self-consistent with spin–orbit coupling, there is still no gap."]}, "run_times": {"this_property": ["HSE06 single point with band energies (12 atoms, 70 k-points, bands at 11 k-points): 56 s on 16 vCPUs (Intel Xeon).", "HSE06 single point (12 atoms, 70 k-points): 40 s on 16 vCPUs (Intel Xeon).", "r²SCAN+SOC single point with band energies (12 atoms, 120 k-points, with a search for the band edges over many further k-points): 80 s on 16 vCPUs (Intel Xeon).", "HSE06+SOC single point with band energies (12 atoms, 70 k-points, bands at 3 k-points): 3.0 min on 32 vCPUs (AMD EPYC).", "r²SCAN single point (12 atoms, 48 k-points): 6 s on 4 vCPUs (AMD EPYC).", "r²SCAN single point (12 atoms, 336 k-points): 18 s on 16 vCPUs (Intel Xeon).", "r²SCAN single point with band energies (12 atoms, 168 k-points, bands at 261 k-points): 25 s on 16 vCPUs (Intel Xeon).", "Together these used 2.6 vCPU-hours."]}}